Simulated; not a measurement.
{"formula": "SrPdAgSb2", "space_group": "P4/nmm", "property": "Bader charges", "method": {"name": "r²SCAN, with Bader's analysis of the density", "program": "our DFT code", "known_error": "In our tests on over 100 crystals, our DFT code's and VASP's mean charges of an element differed by 0.01 e in the median, and by about 0.3 e at most, in perchlorates, where our DFT code's match a calculation with all the electrons."}, "notes": ["Sites are numbered by element in the order of the structure's list, and are given only where an element's atoms differ by 0.05 e or more.", "A Bader charge is not an oxidation state: in a salt it's usually smaller, and in an alloy it also counts how the atoms share the space.", "Our own script averages the atoms' charges, and gives any maximum of the density on a bond between two like atoms of a non-metal or metalloid to those atoms.", "Electrons between the atoms, as in an electride, count as an atom's unless the density has a maximum there.", "The values leave out spin–orbit coupling."], "structure": {"origin_choice": 2, "cell": {"a": 4.687, "c": 11.224}, "sites": [["Sr", "2c", 0.25, 0.25, 0.2526], ["Pd", "2c", 0.25, 0.25, 0.6201], ["Ag", "2a", 0.75, 0.25, 0], ["Sb", "2b", 0.75, 0.25, 0.5], ["Sb", "2c", 0.25, 0.25, 0.8555]], "relaxed_in": "r²SCAN", "starting_structure": "a calculated one from the Open Quantum Materials Database"}, "values": {"mean_charges_e": {"Sr": 1.45, "Pd": -0.74, "Ag": -0.18, "Sb": -0.27}, "charges_of_unlike_sites_e": {"Sb1": 0.01, "Sb2": -0.54}, "mean_basin_volumes_Å3": {"Sr": 20.2, "Pd": 22.9, "Ag": 22.7, "Sb": 28.7}}, "ground_state": {"method": "r²SCAN", "program": "our DFT code", "energy_above_hull_meV_per_atom": 6, "magnetic_order": "none"}, "run_times": {"this_property": ["Our DFT code, r²SCAN single point with Bader charges (10 atoms, 384 k-points): 29 s on 4 vCPUs (AMD EPYC)."]}}